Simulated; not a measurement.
{"formula": "Ca2Pt7ZnP3", "space_group": "I-4m2", "property": "Bader charges", "method": {"name": "r²SCAN, with Bader's analysis of the density", "program": "our DFT code", "known_error": "In our tests on over 100 crystals, our DFT code's and VASP's mean charges of an element differed by 0.01 e in the median, and by about 0.3 e at most, in perchlorates, where our DFT code's match a calculation with all the electrons."}, "notes": ["Sites are numbered by element in the order of the structure's list, and are given only where an element's atoms differ by 0.05 e or more.", "A Bader charge is not an oxidation state: in a salt it's usually smaller, and in an alloy it also counts how the atoms share the space.", "Our own script averages the atoms' charges, and gives any maximum of the density on a bond between two like atoms of a non-metal or metalloid to those atoms.", "Electrons between the atoms, as in an electride, count as an atom's unless the density has a maximum there.", "The values leave out spin–orbit coupling."], "values": {"mean_charges_e": {"Ca": 1.44, "Pt": -0.49, "Zn": 0.79, "P": -0.09}, "charges_of_unlike_sites_e": {"Pt1": -0.4, "Pt2": -0.76, "Pt3": -0.37, "Pt4": -0.38, "P1": -0.23, "P2": -0.01}, "mean_basin_volumes_Å3": {"Ca": 12.1, "Pt": 19.7, "Zn": 10.5, "P": 14.6}}, "structure": {"cell": {"a": 4.02, "c": 26.803}, "sites": [["Ca", "4e", 0, 0, 0.335], ["Pt", "2a", 0, 0, 0], ["Pt", "4e", 0, 0, 0.2072], ["Pt", "4f", 0, 0.5, 0.0726], ["Pt", "4f", 0, 0.5, 0.5743], ["Zn", "2b", 0, 0, 0.5], ["P", "2c", 0, 0.5, 0.25], ["P", "4e", 0, 0, 0.122]], "relaxed_in": "r²SCAN", "starting_structure": "a calculated one, made by putting other elements into a structure from the Materials Project or the Crystallography Open Database and relaxing it with the learned potential PET-OMat"}, "ground_state": {"method": "r²SCAN", "program": "our DFT code", "energy_above_hull_meV_per_atom": 0, "magnetic_order": "none"}, "run_times": {"this_property": ["Our DFT code, r²SCAN single point with Bader charges (13 atoms, 400 k-points): 56 s on 4 vCPUs (AMD EPYC)."]}}